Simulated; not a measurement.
{"series": "Capture at the levels of Os_C in diamond", "what_changes": "the charge", "about": "These values are gathered from the members' own records, and the series may have further members that aren't given here. A pair of members is compared in the methods that have both. The methods disagree on it if two put it in opposite orders, each by more than any stated margin, and it's otherwise too close to tell if one is within that margin. Signs are counted likewise. A percentage is null where the mean size is within the margin. Agreement between methods doesn't show that they're right.", "quantities": [{"quantity": "the level above the valence band, in eV", "methods_and_checks": ["DFT, in supercells of 120 to 224 sites, with the screened hybrid HSE06, r²SCAN with 1/ε∞ of exact exchange (DD-r²SCAN), the middle-range hybrid HISS and plain r²SCAN. Each has its own band edges and its own curves, along the line between the two charges' minima. A small v is a vacancy. HSE06's levels passed their lab check, missing 55 measured ones, mostly in Si, Ge and GaN, by 0.13 eV on average (10% of the gap), while HISS's and r²SCAN's failed it. HSE06's differences within a host missed by 0.14 eV, nearly their own mean size, its only three in oxides were about 0.4 eV too shallow, and no gate oxide or silicon nitride was checked."], "members": [{"member": "(+1/0)", "note": "It's outside the gap in r²SCAN.", "HSE06": 0.42, "DD-r²SCAN": 0.54, "HISS": 0.77, "r²SCAN": -0.02}, {"member": "(0/-1)", "note": "It's outside the gap in r²SCAN.", "HSE06": 5.07, "DD-r²SCAN": 5.25, "HISS": 5.55, "r²SCAN": 4.54}], "agreement": {"margin": 0.03, "all methods": {"on_each_member's_sign": {"agree": 1, "disagree": 0, "too_close_to_tell": 1}, "on_each_pair's_order": {"agree": 1, "disagree": 0}}, "DD-r²SCAN against HSE06": {"on_each_member's_sign": {"agree": 2, "disagree": 0}, "on_each_pair's_order": {"agree": 1, "disagree": 0}, "mean_difference": 0.15, "mean_absolute_difference_as_percent_of_the_mean_size": 5.5, "mean_absolute_difference_in_changes_between_members_as_percent_of_their_mean_size": 1.3}, "HISS against HSE06": {"on_each_member's_sign": {"agree": 2, "disagree": 0}, "on_each_pair's_order": {"agree": 1, "disagree": 0}, "mean_difference": 0.415, "mean_absolute_difference_as_percent_of_the_mean_size": 15.1, "mean_absolute_difference_in_changes_between_members_as_percent_of_their_mean_size": 2.8}, "r²SCAN against HSE06": {"on_each_member's_sign": {"agree": 1, "disagree": 0, "too_close_to_tell": 1}, "on_each_pair's_order": {"agree": 1, "disagree": 0}, "mean_difference": -0.485, "mean_absolute_difference_as_percent_of_the_mean_size": 17.7, "mean_absolute_difference_in_changes_between_members_as_percent_of_their_mean_size": 1.9}}}, {"quantity": "the mean of the two charges' relaxation energies, in eV", "methods_and_checks": ["DFT, in supercells of 120 to 224 sites, with the screened hybrid HSE06, r²SCAN with 1/ε∞ of exact exchange (DD-r²SCAN), the middle-range hybrid HISS and plain r²SCAN. Each has its own band edges and its own curves, along the line between the two charges' minima. A small v is a vacancy. These missed their lab check: 20 in HSE06, mostly in GaN, were too large by 0.17 eV on average (53% of their mean), as an offset and not a factor, though changes within a host were good to 28%."], "members": [{"member": "(+1/0)", "HSE06": 0.05, "DD-r²SCAN": 0.05, "HISS": 0.05, "r²SCAN": 0.05}, {"member": "(0/-1)", "HSE06": 0.29, "DD-r²SCAN": 0.29, "HISS": 0.32, "r²SCAN": 0.19}], "agreement": {"margin": 0.03, "all methods": {"on_each_member's_sign": {"agree": 2, "disagree": 0}, "on_each_pair's_order": {"agree": 1, "disagree": 0}}, "DD-r²SCAN against HSE06": {"on_each_member's_sign": {"agree": 2, "disagree": 0}, "on_each_pair's_order": {"agree": 1, "disagree": 0}, "mean_difference": 0.0, "mean_absolute_difference_as_percent_of_the_mean_size": 0.0, "mean_absolute_difference_in_changes_between_members_as_percent_of_their_mean_size": 0.0}, "HISS against HSE06": {"on_each_member's_sign": {"agree": 2, "disagree": 0}, "on_each_pair's_order": {"agree": 1, "disagree": 0}, "mean_difference": 0.015, "mean_absolute_difference_as_percent_of_the_mean_size": 8.8, "mean_absolute_difference_in_changes_between_members_as_percent_of_their_mean_size": 12.5}, "r²SCAN against HSE06": {"on_each_member's_sign": {"agree": 2, "disagree": 0}, "on_each_pair's_order": {"agree": 1, "disagree": 0}, "mean_difference": -0.05, "mean_absolute_difference_as_percent_of_the_mean_size": 29.4, "mean_absolute_difference_in_changes_between_members_as_percent_of_their_mean_size": 41.7}}}]}